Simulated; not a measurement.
{"formula": "K2Tl2PtO6", "space_group": "C2/m", "property": "electric field gradients and quadrupole couplings", "method": {"name": "r²SCAN", "program": "dft", "known_error": "In our tests on 74 crystals, 83 quadrupole couplings of various elements lay typically 10% from the measured ones, and within 25% four times in five, though small ones can be far off."}, "notes": ["The gradients are for atoms at rest. Vzz is the tensor's principal value of largest size. A coupling is the size of eQVzz/h, for the isotope's tabulated quadrupole moment Q (Stone, IAEA, INDC(NDS)-0833, 2021). A site's number counts its element's sites in the structure's order.", "Spin–orbit coupling is left out, which can move the gradients at and beside Tl and Pt. In our tests it moved some heavy elements' by next to nothing, and Bi's in Bi₂Se₃ by over half.", "We haven't compared a gradient at Tl with measurement, so the known error doesn't cover it.", "The remaining notes are on the crystal's structure and ground state.", "In our tests on compounds of Rh, Ir, Pd, Pt or Au with oxygen or a halogen, the gap in r²SCAN was typically 30 to 50% narrower than HSE06's, which may itself be too wide."], "structure": {"cell": {"a": 5.843, "b": 9.894, "c": 6.423, "beta": 107.74}, "sites": [["K", "4g", 0, 0.1696, 0], ["Tl", "4h", 0, 0.3353, 0.5], ["Pt", "2c", 0, 0, 0.5], ["O", "4i", 0.232, 0, 0.3236], ["O", "8j", 0.206, 0.1491, 0.6782]], "relaxed_in": "r²SCAN", "starting_structure": "a calculated one from the Alexandria database"}, "values": {"sites": {"K": {"Vzz_1e21_V_per_m2": -3.55, "asymmetry": 0.15, "Vzz_axis": "at 30° to its shortest bond (to O)", "isotope": "39K", "quadrupole_coupling_size_MHz": 5.17, "highest_NQR_line_MHz": 2.6}, "Tl": {"Vzz_1e21_V_per_m2": 22.1, "asymmetry": 0.07}, "Pt": {"Vzz_1e21_V_per_m2": null}, "O1": {"Vzz_1e21_V_per_m2": 8.06, "asymmetry": 0.42, "isotope": "17O", "quadrupole_coupling_size_MHz": 4.99, "highest_NQR_line_MHz": 1.45}, "O2": {"Vzz_1e21_V_per_m2": 8.17, "asymmetry": 0.58, "isotope": "17O", "quadrupole_coupling_size_MHz": 5.05, "highest_NQR_line_MHz": 1.43}}}, "ground_state": {"method": "r²SCAN", "program": "dft", "energy_above_hull_meV_per_atom": 0, "magnetic_order": "none"}, "notes_on_the_results": {"notes": ["In 10²¹ V/m², Vzz comes out as −2.21 (asymmetry 0.30) at Pt. That isn't given as a value, since it's what is left of large parts that cancel, on which our codes have disagreed."]}, "run_times": {"this_property": ["r²SCAN single point with electric field gradients (11 atoms, 245 k-points): 27 s on 4 vCPUs (Intel Xeon)."]}}